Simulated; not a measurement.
{"formula": "V4InC2P", "space_group": "P-6m2", "property": "optical response and colour of a metal", "method": {"name": "r²SCAN", "program": "dft", "known_error": "In our tests on 21 metals, its reflectance near 633 nm missed the measured one by 4 percentage points in the median, but by 19 to 28 in copper, TiN and AuAl₂, and in an earlier test by 38 in VN."}, "notes": ["The spectrum is that of independent particles, without local fields or spin–orbit coupling. The free electrons' damping isn't calculated, but taken as 0.1 eV. The transitions between bands are smeared by 0.1 eV, and their lifetimes, which would smooth peaks and dips, are left out.", "A reflectance is a flat surface's at normal incidence, and the colour is that of its mirror reflection in daylight. They and ε are means over polarisations. The film is free-standing and has that mean ε, and the sunlight is AM1.5G. The sphere is far smaller than the wavelength, and a value for a range is a mean over photon energy. The dip is the lowest clear local minimum from 390 to 750 nm, and its place is only rough.", "The lowest plasmon is taken as the first energy at which ε₁ rises through zero with an ε₂ under 2, or under 5 if that zero is sharp. The strongest peak of energy loss can lie far higher. Over 8 eV ε₁ often grazes zero, so the plasmon can be many eV wide, and another zero could have counted. Its energy hasn't been tested against measurement."], "structure": {"cell": {"a": 3.03, "c": 12.197}, "sites": [["V", "2g", 0, 0, 0.3665], ["V", "2h", "1/3", "2/3", 0.1912], ["In", "1a", 0, 0, 0], ["C", "2i", "2/3", "1/3", 0.273], ["P", "1d", "1/3", "2/3", 0.5]], "relaxed_in": "r²SCAN", "starting_structure": "a calculated one from the Open Quantum Materials Database"}, "values": {"unscreened_plasma_energy_of_free_electrons_eV": 3.11, "least_unscreened_plasma_energy_over_polarisations_eV": 2.41, "polarisation_of_plasmon_and_onset": "across c", "lowest_plasmon_eV": 17.93, "interband_onset_eV": null, "reflectance_percent": {"450 nm": 49, "550 nm": 51, "633 nm": 50, "650 nm": 49}, "permittivity_at_633_nm": {"ε1": 7.9, "ε2": 20}, "dip_in_reflectance": {"wavelength_nm": 670, "reflectance_percent": 49}, "interband_ε2": {"0.5 eV": 40, "0.75 eV": 27, "1 eV": 29, "1.25 eV": 30, "1.5 eV": 32, "2 eV": 21, "3 eV": 15, "5 eV": 13}, "colour_CIELAB": {"L*": 77, "a*": 0, "b*": 3, "C*": 3}, "sunlight_absorbed_by_an_opaque_piece_percent": 46, "daylight_through_a_10_nm_film_percent": 22, "width_of_hyperbolic_range_eV": 0.0, "absorption_of_a_small_sphere_in_water_um2_per_um3": {"400 to 700 nm": 12, "700 to 1350 nm": 4.5}, "mean_interband_ε2_from_800_to_2500_nm": 30}, "ground_state": {"method": "r²SCAN", "program": "dft", "energy_above_hull_meV_per_atom": 40, "magnetic_order": "none"}, "notes_on_the_results": {"notes": ["The free electrons' plasma energy is 3.11 eV (3.4 across c and 2.4 along c). The plasmon is given for light polarised across c, where the crystal conducts best. That polarisation's ε₁ first rises through zero at 0.58 eV, but with an ε₂ of 34 that is too damped to count as a plasmon. The lowest zero that is sharp, or has little loss, is the plasmon at 17.93 eV.", "Up to 8 eV, the mean ε₂ of the transitions between bands has a local peak of 18 at 4.2 eV. For light polarised across c, the ε₂ of the transitions between bands is already over 1 at 0.3 eV, the lowest energy that is looked at, so no onset is given. A clear window, in which it stays under 1 just above the plasmon, is looked for only where the plasmon lies under 5 eV.", "At 633 nm, by axis, ε is 12 + 18i across c and −0.57 + 25i along c. Depending on the polarisation, it reflects 47% across c and 57% along c, a contrast of 11 points by the unrounded values.", "Between 0.5 and 5 eV, a small sphere of it in water absorbs with its most prominent peak at 3.56 eV, where its cross-section for each volume is 23 μm² per μm³ and ε is 1.5 + 10i for the polarisation that absorbs most. By 5 eV that cross-section has risen further, to 38. The sphere's plasmon needs ε₁ near −3.5 and a small ε₂.", "From 4.54 eV to 5.72 eV, ε₁ is negative for one polarisation and positive for another, and that is the widest of several such stretches. But to count as hyperbolic it has to be larger in size than ε₂ in both, and no such range is 0.05 eV wide. Within that stretch it comes nearest at 5.60 eV, where ε is −2.7 + 13i across c and 2.9 + 15i along c."]}, "run_times": {"this_property": ["r²SCAN single point with independent-particle optics (8 atoms, 784 k-points, 93 bands, k·p interpolation between the k-points): 63 s on 4 vCPUs (AMD EPYC)."]}}